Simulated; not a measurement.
{"formula": "La2CuO4", "space_group": "I4/mmm", "property": "magnetic ground state among collinear orders", "method": {"name": "r²SCAN", "program": "dft", "known_error": "On insulators without a U in our tests, it told rightly whether a magnet has a net moment or is an antiferromagnet in 124 of 135, missed measured ordered moments by 0.4 μB on average, and gave an order to 9 of 22 that really have none."}, "notes": ["The moments are spins alone, and a site's is that within a sphere whose radius is about 0.4 of its atom's shortest bond."], "caution": "Some of these results are doubtful; see the notes after them.", "values": {"magnetic_order": "antiferromagnetic", "kind_of_order_is_decided_in_this_method": true, "net_moment_μB_per_formula_unit": 0.0, "site_moments_μB": {"Cu": [0.48, -0.48]}, "list_of_orders": [{"order": "the ground state's order (spins opposed in all of the Cu–Cu pairs at 3.99 Å)", "energy_meV_per_magnetic_atom": -37}, {"order": "no moments", "energy_meV_per_magnetic_atom": 0}]}, "structure": {"cell": {"a": 3.991, "c": 12.625}, "sites": [["La", "4e", 0, 0, 0.3515], ["Cu", "2a", 0, 0, 0], ["O", "4c", 0, 0.5, 0], ["O", "4d", 0, 0.5, 0.25]], "relaxed_in": "r²SCAN", "starting_structure": "a calculated one from the Materials Project"}, "ground_state": {"method": "r²SCAN", "program": "dft", "energy_above_hull_meV_per_atom": 0}, "notes_on_the_results": {"notes": ["By their coarse meshes of k-points, the list's energies can be several meV off.", "Spins are opposed in all of the Cu–Cu pairs at 3.99 Å and in none at 5.64 Å. The spins form alternating (110) layers, 2.8 Å apart. The pairs that O bridges at over 140° are Cu–O–Cu at 3.99 Å (180°), all opposed.", "This is the lowest state found from five collinear starts. The list's distances and energies, per Cu, are from rougher runs with fewer k-points, on the structure relaxed from parallel spins. With the full k-points, and relaxed only where that promised a gain, this state lies 41 meV per Cu below the state without moments. In the list, the state at 0 is a metal.", "Without a U, the gap in r²SCAN of a compound with moments on an open d shell can be several times too narrow."]}}